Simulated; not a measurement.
{"material": "AgMg(110) on ZrO₂(001) (baddeleyite structure)", "family": "metal films on oxides and halides", "design": {"metal": "AgMg(110)", "substrate": "ZrO2(001)"}, "interface": "AgMg(110) on ZrO₂(001) (baddeleyite structure)", "metal_structure": "caesium chloride", "model": "A clean film on a clean face, at 0 K. It is strained to a common cell with at least six of its atoms to a layer, and never to a smaller one or a multiple of that, even where the two lattices match, so it usually meets the face at many different sites. The work of adhesion is the work to part them, or twice the metal's surface energy if that is less. The contact angle follows from it by the Young–Dupré equation.", "method": "r²SCAN+rVV10 with PAW at 450 eV, in the DFT code. The learned potential PET-MAD searched for the face's reconstruction and the film's placing, and DFT relaxed the lowest that it found, with the ceramic's lower half held and the film's outer layers rigid. There is no dipole correction. Each material's crystal and surface energy, and an insulator's band edges, were calculated once beforehand, and aren't among this design's timed runs.", "check_against_measurements": {"summary": "The work of adhesion was compared with published wetting, mostly read at second hand (Harding 1970, Ogino 1973, Li 1992, Gladkikh 2015, and others). Nearly all is of liquid drops, whose works were divided by 0.78, the median ratio of the liquids' measured tensions to the calculated surface energies. On 46 pairs, changes were 0.73 J/m² off, against 0.84 for predicting none, but changes of substrate alone were no better than predicting none, and Fe, Co and Ni on silica came out about 1 J/m² too low. So the least change is supported only for a change of metal. A single contact angle, fitted to all pairs, does better, at 0.60. Pairs that reacted in the laboratory were left out, though some are allowed here, such as Ti on MgO. The angle was not scored, and the height and the barrier are unchecked. Three pairs that were found later, on Y₂O₃ and BaTiO₃, were missed by 0.4 to 0.6 J/m², and leave those figures nearly as they are. Only 16 of the listed crystals were compared, so the rest are unchecked, as are films of Sb, Bi and compounds.", "properties": {"work of adhesion": {"bar": "missed, with an error in a change of 0.73 J/m² where at most 0.45 was allowed, and 73% of signs right where 80% were needed", "least_change_taken_as_resolved": "0.8 J/m²"}}, "failed": {"a work of adhesion's change between two substrates": "an error in a change of 0.68 J/m², against a bar of 0.45 and 0.60 for predicting no change"}}, "warnings": ["A barrier below about 1 eV may be no barrier at all, since r²SCAN's Fermi level stops near its own conduction edge, which lies up to 0.8 eV below HSE06's.", "The film is perfectly ordered, and none of its elements is let gather at a face. Its contact angle is only formal."], "caution": "Some of these results are doubtful; see the notes after them.", "work_of_adhesion_J_per_m2": 1.34, "work_to_part_J_per_m2": 1.34, "work_to_part_before_sides_relax_J_per_m2": 1.99, "work_to_part_by_PET_MAD_J_per_m2": 1.21, "given_back_as_sides_relax_J_per_m2": {"film": 0.29, "ceramic": 0.37}, "contact_angle_degrees": 77, "metal_surface_energy_J_per_m2": 1.09, "ceramic_surface_energy_mean_of_both_faces_J_per_m2": 1.85, "first_layer_above_highest_ceramic_atom_angstrom": 1.69, "first_layer_to_nearest_ceramic_atom": {"Ag–O": {"least_angstrom": 2.89, "mean_angstrom": 3.11, "film_atoms": 7, "film_atoms_near_the_least": 5, "near_means_within_angstrom": 0.35}, "Ag–Zr": {"least_angstrom": 3.06, "mean_angstrom": 3.33, "film_atoms": 7, "film_atoms_near_the_least": 5, "near_means_within_angstrom": 0.35}, "Mg–O": {"least_angstrom": 1.95, "mean_angstrom": 2.02, "film_atoms": 7, "film_atoms_near_the_least": 7, "near_means_within_angstrom": 0.35}, "Mg–Zr": {"least_angstrom": 3.13, "mean_angstrom": 3.24, "film_atoms": 7, "film_atoms_near_the_least": 7, "near_means_within_angstrom": 0.35}}, "in_the_top_angstrom_of_a_cell_of_the_bare_face": "2 O and 1 Zr", "area_angstrom2": 107.4, "film_principal_strains": [0.0687, -0.0609], "angle_as_laid_between_film_shortest_in_plane_bond_and_face_shortest_repeat_degrees": 14.3, "k_mesh": [3, 3, 1], "electron_barrier_with_HSE06_edges_eV": 0.87, "ceramic_HSE06_gap_on_its_mesh_eV": 5.23, "barrier_range_over_the_middle_atoms_eV": 0.54, "barrier_definition": "The bulk's HSE06 conduction edge, lined up on the electrostatic potential at the slab's middle atoms, less the slab's r²SCAN+rVV10 Fermi level. The range is the span of those atoms' line-ups. That span is between single sites of a thin, relaxed slab, and isn't the mean's error. In 173 test designs the innermost atoms alone moved the mean by at most about 0.25 eV.", "bulk_HSE06_and_r2SCAN_edges_seconds_on_16_CPUs": 103, "crystals": ["ZrO₂ is indexed in P21/c, with a = 5.131 Å, b = 5.232 Å, c = 5.290 Å, β = 99.2°, as DFT relaxed it.", "AgMg is indexed in Pm-3m, with a = 3.288 Å, as DFT relaxed it. It started from the Crystallography Open Database's entry 1509456, which PET-MAD relaxed first."], "structure_relaxed_by_PET_MAD": {"cell_angstrom": [[10.261, 0.0, 0.0], [0.0, 10.465, 0.0], [0.0, 0.0, 29.983]], "elements": ["O", "O", "O", "O", "O", "O", "O", "O", "Zr", "Zr", "Zr", "Zr", "Zr", "Zr", "Zr", "Zr", "O", "O", "O", "O", "O", "O", "O", "O", "O", "O", "O", "O", "O", "O", "O", "O", "Zr", "Zr", "Zr", "Zr", "Zr", "Zr", "Zr", "Zr", "O", "O", "O", "O", "O", "O", "O", "O", "O", "O", "O", "O", "O", "O", "O", "O", "Zr", "Zr", "Zr", "Zr", "Zr", "Zr", "Zr", "Zr", "O", "O", "O", "O", "O", "O", "O", "O", "O", "O", "O", "O", "O", "O", "O", "O", "Zr", "Zr", "Zr", "Zr", "Zr", "Zr", "Zr", "Zr", "O", "O", "O", "O", "O", "O", "O", "O", "Mg", "Mg", "Mg", "Mg", "Mg", "Mg", "Mg", "Ag", "Ag", "Ag", "Ag", "Ag", "Ag", "Ag", "Mg", "Mg", "Mg", "Mg", "Mg", "Mg", "Mg", "Ag", "Ag", "Ag", "Ag", "Ag", "Ag", "Ag", "Mg", "Mg", "Mg", "Mg", "Mg", "Mg", "Mg", "Ag", "Ag", "Ag", "Ag", "Ag", "Ag", "Ag", "Mg", "Mg", "Mg", "Mg", "Mg", "Mg", "Mg", "Ag", "Ag", "Ag", "Ag", "Ag", "Ag", "Ag"], "positions_angstrom": [[1.502, 1.522, 5.5], [1.502, 6.755, 5.5], [6.633, 1.522, 5.5], [6.633, 6.755, 5.5], [3.831, 4.196, 5.853], [3.831, 9.428, 5.853], [8.961, 4.196, 5.853], [8.961, 9.428, 5.853], [0.28, 0.241, 6.418], [0.28, 5.473, 6.418], [5.411, 0.241, 6.418], [5.411, 5.473, 6.418], [2.656, 2.786, 6.655], [2.656, 8.018, 6.655], [7.787, 2.786, 6.655], [7.787, 8.018, 6.655], [4.166, 1.551, 7.164], [4.166, 6.784, 7.164], [9.296, 1.551, 7.164], [9.296, 6.784, 7.164], [1.073, 3.913, 7.59], [1.073, 9.145, 7.59], [6.204, 3.913, 7.59], [6.204, 9.145, 7.59], [1.43, 1.223, 8.071], [1.43, 6.456, 8.071], [6.561, 1.223, 8.071], [6.561, 6.456, 8.071], [3.413, 3.55, 8.598], [3.413, 8.782, 8.598], [8.543, 3.55, 8.598], [8.543, 8.782, 8.598], [5.085, 2.394, 9.004], [5.085, 7.626, 9.004], [10.216, 2.394, 9.004], [10.216, 7.626, 9.004], [2.214, 4.996, 9.369], [2.214, 10.229, 9.369], [7.345, 4.996, 9.369], [7.345, 10.229, 9.369], [3.872, 0.945, 9.763], [3.872, 6.177, 9.763], [9.002, 0.945, 9.763], [9.002, 6.177, 9.763], [0.624, 3.881, 10.402], [0.624, 9.114, 10.402], [5.754, 3.881, 10.402], [5.754, 9.114, 10.402], [1.093, 1.342, 10.717], [1.101, 6.566, 10.732], [6.212, 1.341, 10.737], [6.205, 6.566, 10.754], [2.967, 4.316, 11.296], [2.978, 9.537, 11.312], [8.101, 4.308, 11.297], [8.101, 9.533, 11.306], [4.643, 0.245, 11.655], [4.643, 5.444, 11.664], [9.78, 0.234, 11.626], [9.794, 5.435, 11.627], [1.755, 2.852, 12.03], [1.799, 8.058, 12.039], [6.866, 2.869, 12.037], [6.854, 8.096, 12.032], [3.489, 1.751, 12.406], [3.525, 6.946, 12.46], [8.595, 1.74, 12.371], [8.578, 6.924, 12.374], [0.22, 3.965, 12.997], [0.254, 9.211, 12.979], [5.362, 3.987, 13.026], [5.355, 9.216, 13.022], [0.696, 1.314, 13.399], [0.697, 6.496, 13.432], [5.833, 1.327, 13.465], [5.877, 6.552, 13.556], [2.59, 3.631, 13.962], [2.566, 8.748, 13.998], [7.717, 3.619, 13.998], [7.689, 8.818, 13.969], [4.223, 2.478, 14.304], [4.244, 7.661, 14.385], [9.312, 2.413, 14.254], [9.343, 7.678, 14.149], [1.364, 4.988, 14.73], [1.467, 10.298, 14.602], [6.644, 5.102, 14.801], [6.49, 10.268, 14.7], [3.156, 0.85, 14.983], [3.104, 6.145, 15.168], [8.402, 0.763, 15.011], [8.448, 6.223, 15.212], [5.136, 3.878, 15.631], [4.985, 9.181, 15.593], [0.073, 3.599, 15.539], [0.107, 8.801, 15.569], [14.26, 5.262, 16.744], [10.072, 3.4, 17.455], [15.692, 13.015, 17.207], [11.556, 8.308, 17.094], [8.805, 6.535, 17.185], [9.216, 10.146, 16.473], [14.155, 10.476, 16.732], [16.243, 6.956, 17.437], [11.534, 5.73, 17.771], [17.557, 4.399, 17.839], [11.45, 11.071, 17.698], [6.944, 9.554, 17.77], [12.892, 3.057, 17.699], [7.928, 12.116, 17.68], [16.579, 5.816, 19.945], [12.211, 4.353, 19.991], [7.754, 2.844, 20.025], [15.42, 8.709, 19.788], [10.817, 7.387, 19.911], [13.422, 11.795, 19.808], [9.252, 10.295, 19.668], [13.814, 6.506, 19.435], [9.336, 5.098, 19.78], [15.027, 3.615, 19.749], [12.778, 9.206, 19.382], [8.03, 7.866, 19.69], [10.61, 12.629, 19.899], [16.135, 11.328, 19.641], [14.39, 5.085, 22.158], [9.992, 3.59, 22.158], [15.856, 12.56, 22.158], [12.924, 8.075, 22.158], [8.526, 6.58, 22.158], [11.458, 11.065, 22.158], [17.322, 9.57, 22.158], [15.856, 7.328, 22.158], [11.458, 5.833, 22.158], [17.322, 4.338, 22.158], [14.39, 10.318, 22.158], [9.992, 8.823, 22.158], [12.924, 2.843, 22.158], [8.526, 11.813, 22.158], [16.589, 5.833, 24.483], [12.191, 4.338, 24.483], [7.794, 2.843, 24.483], [15.123, 8.823, 24.483], [10.725, 7.328, 24.483], [13.657, 11.813, 24.483], [9.26, 10.318, 24.483], [13.657, 6.58, 24.483], [9.259, 5.085, 24.483], [15.123, 3.59, 24.483], [12.191, 9.57, 24.483], [7.794, 8.075, 24.483], [10.725, 12.56, 24.483], [16.589, 11.065, 24.483]]}, "structure_relaxed_by_DFT": {"cell_angstrom": [[10.261, 0.0, 0.0], [0.0, 10.465, 0.0], [0.0, 0.0, 29.983]], "elements": ["O", "O", "O", "O", "O", "O", "O", "O", "Zr", "Zr", "Zr", "Zr", "Zr", "Zr", "Zr", "Zr", "O", "O", "O", "O", "O", "O", "O", "O", "O", "O", "O", "O", "O", "O", "O", "O", "Zr", "Zr", "Zr", "Zr", "Zr", "Zr", "Zr", "Zr", "O", "O", "O", "O", "O", "O", "O", "O", "O", "O", "O", "O", "O", "O", "O", "O", "Zr", "Zr", "Zr", "Zr", "Zr", "Zr", "Zr", "Zr", "O", "O", "O", "O", "O", "O", "O", "O", "O", "O", "O", "O", "O", "O", "O", "O", "Zr", "Zr", "Zr", "Zr", "Zr", "Zr", "Zr", "Zr", "O", "O", "O", "O", "O", "O", "O", "O", "Mg", "Mg", "Mg", "Mg", "Mg", "Mg", "Mg", "Ag", "Ag", "Ag", "Ag", "Ag", "Ag", "Ag", "Mg", "Mg", "Mg", "Mg", "Mg", "Mg", "Mg", "Ag", "Ag", "Ag", "Ag", "Ag", "Ag", "Ag", "Mg", "Mg", "Mg", "Mg", "Mg", "Mg", "Mg", "Ag", "Ag", "Ag", "Ag", "Ag", "Ag", "Ag", "Mg", "Mg", "Mg", "Mg", "Mg", "Mg", "Mg", "Ag", "Ag", "Ag", "Ag", "Ag", "Ag", "Ag"], "positions_angstrom": [[1.502, 1.522, 5.5], [1.502, 6.755, 5.5], [6.633, 1.522, 5.5], [6.633, 6.755, 5.5], [3.831, 4.196, 5.853], [3.831, 9.428, 5.853], [8.961, 4.196, 5.853], [8.961, 9.428, 5.853], [0.28, 0.241, 6.418], [0.28, 5.473, 6.418], [5.411, 0.241, 6.418], [5.411, 5.473, 6.418], [2.656, 2.786, 6.655], [2.656, 8.018, 6.655], [7.787, 2.786, 6.655], [7.787, 8.018, 6.655], [4.166, 1.551, 7.164], [4.166, 6.784, 7.164], [9.296, 1.551, 7.164], [9.296, 6.784, 7.164], [1.073, 3.913, 7.59], [1.073, 9.145, 7.59], [6.204, 3.913, 7.59], [6.204, 9.145, 7.59], [1.43, 1.223, 8.071], [1.43, 6.456, 8.071], [6.561, 1.223, 8.071], [6.561, 6.456, 8.071], [3.413, 3.55, 8.598], [3.413, 8.782, 8.598], [8.543, 3.55, 8.598], [8.543, 8.782, 8.598], [5.085, 2.394, 9.004], [5.085, 7.626, 9.004], [10.216, 2.394, 9.004], [10.216, 7.626, 9.004], [2.214, 4.996, 9.369], [2.214, 10.229, 9.369], [7.345, 4.996, 9.369], [7.345, 10.229, 9.369], [3.872, 0.945, 9.763], [3.872, 6.177, 9.763], [9.002, 0.945, 9.763], [9.002, 6.177, 9.763], [0.624, 3.881, 10.402], [0.624, 9.114, 10.402], [5.754, 3.881, 10.402], [5.754, 9.114, 10.402], [1.088, 1.344, 10.687], [1.093, 6.569, 10.703], [6.213, 1.344, 10.698], [6.206, 6.567, 10.714], [2.969, 4.325, 11.28], [2.972, 9.549, 11.301], [8.101, 4.311, 11.271], [8.104, 9.533, 11.278], [4.652, 0.247, 11.671], [4.654, 5.45, 11.681], [9.782, 0.238, 11.645], [9.797, 5.438, 11.649], [1.768, 2.85, 12.042], [1.799, 8.057, 12.053], [6.88, 2.861, 12.042], [6.872, 8.084, 12.039], [3.497, 1.755, 12.365], [3.517, 6.949, 12.421], [8.6, 1.746, 12.343], [8.577, 6.91, 12.37], [0.225, 3.97, 12.972], [0.246, 9.218, 12.962], [5.361, 3.984, 13.004], [5.359, 9.217, 12.999], [0.693, 1.322, 13.364], [0.691, 6.5, 13.407], [5.838, 1.314, 13.409], [5.865, 6.536, 13.488], [2.58, 3.583, 13.955], [2.551, 8.713, 13.992], [7.712, 3.609, 13.961], [7.687, 8.789, 13.924], [4.254, 2.47, 14.303], [4.251, 7.649, 14.377], [9.319, 2.416, 14.266], [9.351, 7.665, 14.186], [1.391, 4.986, 14.717], [1.479, 10.304, 14.575], [6.636, 5.094, 14.78], [6.501, 10.245, 14.676], [3.196, 0.81, 14.91], [3.138, 6.124, 15.125], [8.376, 0.749, 14.937], [8.394, 6.238, 15.22], [5.132, 3.886, 15.619], [4.981, 9.16, 15.584], [0.038, 3.656, 15.511], [0.115, 8.828, 15.551], [14.249, 5.268, 16.748], [10.071, 3.363, 17.425], [15.675, 13.02, 17.214], [11.562, 8.326, 17.108], [8.763, 6.574, 17.214], [9.222, 10.188, 16.432], [14.17, 10.485, 16.69], [16.209, 6.985, 17.404], [11.506, 5.713, 17.69], [17.543, 4.402, 17.8], [11.481, 11.111, 17.611], [6.985, 9.525, 17.732], [12.894, 3.059, 17.666], [7.904, 12.121, 17.64], [16.516, 5.843, 19.873], [12.228, 4.368, 19.929], [7.796, 2.855, 19.971], [15.295, 8.76, 19.708], [10.748, 7.365, 19.846], [13.535, 11.808, 19.737], [9.296, 10.285, 19.612], [13.713, 6.588, 19.448], [9.324, 5.091, 19.73], [15.06, 3.615, 19.733], [12.561, 9.316, 19.542], [7.952, 7.905, 19.743], [10.668, 12.615, 19.862], [16.296, 11.268, 19.702], [14.391, 5.088, 22.079], [9.993, 3.593, 22.079], [15.857, 12.563, 22.079], [12.925, 8.078, 22.079], [8.527, 6.583, 22.079], [11.459, 11.068, 22.079], [17.323, 9.573, 22.079], [15.857, 7.331, 22.08], [11.459, 5.836, 22.08], [17.323, 4.341, 22.08], [14.391, 10.321, 22.08], [9.993, 8.826, 22.08], [12.925, 2.846, 22.08], [8.527, 11.816, 22.08], [16.59, 5.836, 24.404], [12.192, 4.341, 24.404], [7.794, 2.846, 24.404], [15.124, 8.826, 24.404], [10.726, 7.331, 24.404], [13.658, 11.816, 24.404], [9.26, 10.321, 24.404], [13.658, 6.583, 24.404], [9.26, 5.088, 24.404], [15.124, 3.593, 24.404], [12.192, 9.573, 24.404], [7.794, 8.078, 24.404], [10.726, 12.563, 24.404], [16.59, 11.068, 24.404]]}, "notes_on_the_results": {"warnings": ["The first layer's atoms have moved sideways against one another by 1.4 Å in rms, so that layer has turned or rearranged under the rest of the film, and the results are for that structure. In PET-MAD this placing takes 1.21 J/m² to part, against a median of 1.04 for all 16.", "Relaxed from where they part, the two sides would give 1.45 J/m². The work to part is less, since a side lies lower when it's relaxed as it was first made."]}, "run_times": ["search of a film's placings with PET-MAD (152 atoms): 325 s on 16 vCPUs (AMD EPYC).", "r²SCAN+rVV10 relaxation of a slab, 5 runs (56 to 152 atoms): 71 to 944 s each on 16 vCPUs (AMD EPYC).", "r²SCAN+rVV10 levels of a slab (152 atoms): 147 s on 16 vCPUs (AMD EPYC)."]}